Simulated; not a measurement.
{"formula": "CsAc(SeO4)2", "space_group": "P-3", "property": "Bader charges", "method": {"name": "r²SCAN, with Bader's analysis of the density", "program": "our DFT code", "known_error": "In our tests on over 100 crystals, our DFT code's and VASP's mean charges of an element differed by 0.01 e in the median, and by about 0.3 e at most, in perchlorates, where our DFT code's match a calculation with all the electrons."}, "notes": ["Sites are numbered by element in the order of the structure's list, and are given only where an element's atoms differ by 0.05 e or more.", "A Bader charge is not an oxidation state: in a salt it's usually smaller, and in an alloy it also counts how the atoms share the space.", "Our own script averages the atoms' charges, and gives any maximum of the density on a bond between two like atoms of a non-metal or metalloid to those atoms.", "The values leave out spin–orbit coupling.", "The remaining notes are on the crystal's structure and ground state.", "The gap in r²SCAN is typically 20 to 30% too narrow, by our tests."], "structure": {"cell": {"a": 5.655, "c": 9.174}, "sites": [["Cs", "1a", 0, 0, 0], ["Ac", "1b", 0, 0, 0.5], ["Se", "2d", "1/3", "2/3", 0.2618], ["O", "2d", "1/3", "2/3", 0.0857], ["O", "6g", 0.0869, 0.3738, 0.3273]], "relaxed_in": "r²SCAN", "starting_structure": "a calculated one from the Alexandria database"}, "values": {"mean_charges_e": {"Cs": 0.92, "Ac": 2.46, "Se": 2.99, "O": -1.17}, "charges_of_unlike_sites_e": {"O1": -1.09, "O2": -1.2}, "mean_basin_volumes_Å3": {"Cs": 38.3, "Ac": 23.5, "Se": 8.6, "O": 19.7}}, "ground_state": {"method": "r²SCAN", "program": "our DFT code", "energy_above_hull_meV_per_atom": 33, "magnetic_order": "none"}, "notes_on_the_results": {"notes": ["The basins leave out 7% of the cell, where the density is under 0.001 electrons per bohr³.", "The remaining notes are on the crystal's structure and ground state.", "The crystal lies 33 meV per atom above another structure of this formula, one built by analogy with a form of NaPrSe₂O₈, in space group C2/m."]}, "run_times": {"this_property": ["Our DFT code, r²SCAN single point with Bader charges (12 atoms, 196 k-points): 38 s on 4 vCPUs (Intel Xeon)."]}}